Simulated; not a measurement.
{"what": "Modifying a surface, as before an etch: added Cl, on bare Ru(0001)", "coverage": "9 Cl atoms in the cell, which is 11.9 per nm², or 3/4 for each (1×1) cell of the unreconstructed face", "series": "The coverage changes, through 1, 3, 4, 6, 9 and 12 in the cell.", "method": "Plane-wave PAW DFT in our DFT code, with a smooth cutoff centred on 570 eV, a shifted 4×4 mesh, a dipole correction, and Gaussian smearing of 0.2 eV, extrapolated to zero. Slabs and gases were relaxed in r²SCAN+rVV10. RPBE and rev-vdW-DF2 are single points on the r²SCAN+rVV10 structures and lattice, and of those only rev-vdW-DF2 has dispersion. The cell keeps the untreated lattice, so a modified layer can be strained. Energies have no zero-point, thermal or spin–orbit terms, and none is a barrier. Each slab's energy had a search for lower electronic states, spin-polarised ones included. Each gas is the lowest of a few shapes, in each functional's own lowest spin, which needn't be the measured ground state.", "starting_surface": "Ru₆₀, over 75.6 Å². The slab was cut from the bulk crystal, with 5 atomic layers. The lowest 2 are held at the bulk's places.", "search": "Basin hopping with short anneals, on the learned potentials PET-MAD-XS and PET-MAD-S (1.6), which have no spin, tried 14,122 structures, with the added atoms on the surface, in its bonds and beneath it. The lowest structures at a lower coverage (repeated at other sites) and with other added elements were also tried here, first on a learned potential. The surface's own atoms could move, but none was added or lost. A structure didn't count if a molecule had come off, if two like added atoms had bonded, if one lay among the held atoms, or if it stood over 6 Å above the starting top. DFT calculated 16 of them and relaxed 2, with PET-MAD-S choosing the optimiser's steps. DFT ranked them without spin, apart from the few that had a search for lower states, and then tried 7 of the others again with spin. The lowest in this cell needn't be the real surface's form, nor one that it can reach.", "known_errors": "This kind's check against measurements passed for structures, and missed for energies and levels. In r²SCAN+rVV10, 25 bond lengths of adatoms on metals, Si and Ge were off by a mean 1.3% (0.03 Å), and the commonest site was right in all 30 layers, though for I on Ni(100) the lowest structure was a rebuilt one, and not the measured overlayer. It overbound H, O, Cl and I on metals by a mean 12% of the bond to the free atom (0.41 eV in 14 cases, against a mark of 8%), and by 28% in the four with a halogen. On those 14, rev-vdW-DF2 erred by 12% and RPBE by 5%. They take the lowest calculated coverage, which can be below the measured one. In r²SCAN+rVV10, eight changes of a work function, ionisation energy or electron affinity were off by a mean 38% (0.51 eV, against a mark of 25%), and 11 of 12 measured signs were right. The largest error was 87% (2.6 eV), for O on diamond, where the search found a rebuilt layer that the real surface needn't have. Against nine measured enthalpies of reactions among main-group gases, the bare electronic energies were off by a mean 2% (0.16 eV) in r²SCAN+rVV10, 8% in RPBE, 5% in rev-vdW-DF2 and 2% in HSE06. Against four of tungsten's fluorides, which also lack spin–orbit coupling, r²SCAN+rVV10 overbound by a mean 7% (0.9 eV). Removal energies haven't been checked against measurements, and aren't etch rates. They can jump by several eV between coverages, with how well the hole heals. Of about 1,600 whose remaining atoms another calculation also reached, a fifth were over 10% lower with the rest in its lowest known form. RPBE's removal energies can be far below the others'. In one test each on Si, TiN and HfO₂, relaxing the slabs in RPBE at its own volume raised them by 1, 5 and 19% (up to 0.65 eV), which closed under a fifth of that difference. A second search, twice as hard and from another seed, ended over 0.05 eV a cell above or below the first in 3 of 78 plain overlayers, and in 33 of 76 rebuilt layers. Those 33 differed by a median 3% of the mean reaction energy (0.04 eV), and four by over 10%. On the same structures and one k-point, VASP differed from our DFT code by a mean 0.7% in both 173 reaction energies (0.01 eV) and 100 removal energies (0.03 eV). We relaxed two coverages of N on this face again in r²SCAN+rVV10, on a slab with two more free layers. That raised their mean energies from N₂ by 7 and 18% (0.10 and 0.03 eV), and moved their changes of the work function by under 10%.", "lowest_structure_in_r²SCAN+rVV10": "The added atoms lie on the surface, and break none of its back bonds.", "reaction_energies_eV (negative is downhill)": [{"reaction": "1/2 Cl₂(g) → Cl(surface)", "mean_from_the_starting_surface": {"r²SCAN+rVV10": -2.05, "RPBE": -1.19, "rev-vdW-DF2": -1.84}, "methods_on_its_sign": "they agree", "mean_from_6_to_9_in_the_cell": {"r²SCAN+rVV10": -1.18, "RPBE": -0.22, "rev-vdW-DF2": -1.05}}, {"reaction": "Cl(g) → Cl(surface)", "mean_from_the_starting_surface": {"r²SCAN+rVV10": -3.36, "RPBE": -2.48, "rev-vdW-DF2": -3.25}, "methods_on_its_sign": "they agree"}, {"reaction": "HCl(g) → Cl(surface) + 1/2 H₂(g)", "mean_from_the_starting_surface": {"r²SCAN+rVV10": -1.09, "RPBE": -0.28, "rev-vdW-DF2": -0.98}, "methods_on_its_sign": "they agree"}], "taking_off_an_atom": {"about": "The energy to take one atom of the surface into the gas, alone or with ligands from within 5 Å. PET-MAD-S ranked up to 12 unlike atoms that have enough within that reach, mostly with only their own and the nearest others, and DFT relaxed what the easiest of those left behind. That had no further search, so each value is an upper bound on its reaction's energy in this cell. A lone atom was taken from a modified site. Bonds and moves are net changes, since a like atom can drop into the hole. Only these products were tried.", "from_this_surface": [{"leaves_as": "RuCl(g)", "its_unpaired_electrons_in_r²SCAN+rVV10": 3, "energy_eV": {"r²SCAN+rVV10": 6.92, "RPBE": 5.11, "rev-vdW-DF2": 7.26}, "methods_on_the_sign": "they agree", "bonds_cut": {"Ru–Ru": 9}, "its_ligands": "It had 1 of its 1 ligand already.", "atoms_tried": 2, "largest_move_of_the_rest_Å": 0.06}, {"leaves_as": "RuCl₃(g)", "its_unpaired_electrons_in_r²SCAN+rVV10": 3, "energy_eV": {"r²SCAN+rVV10": 4.07, "RPBE": 1.01, "rev-vdW-DF2": 4.31}, "methods_on_the_sign": "they agree", "bonds_cut": {"Ru–Cl": 6, "Ru–Ru": 9}, "net_bonds_gained_by_the_rest": {"Ru–Cl": 1}, "its_ligands": "It had 1 of its 3 ligands, and took 2 from other atoms.", "atoms_tried": 2, "largest_move_of_the_rest_Å": 2.2}, {"leaves_as": "RuCl₄(g)", "its_unpaired_electrons_in_r²SCAN+rVV10": 4, "energy_eV": {"r²SCAN+rVV10": 4.27, "RPBE": 0.42, "rev-vdW-DF2": 4.09}, "methods_on_the_sign": "they agree", "bonds_cut": {"Ru–Cl": 7, "Ru–Ru": 9}, "its_ligands": "It had 1 of its 4 ligands, and took 3 from other atoms.", "atoms_tried": 2, "largest_move_of_the_rest_Å": 2.07}], "from_the_starting_surface": [{"leaves_as": "Ru(g)", "its_unpaired_electrons_in_r²SCAN+rVV10": 4, "energy_eV": {"r²SCAN+rVV10": 8.33, "RPBE": 7.4, "rev-vdW-DF2": 8.71}, "methods_on_the_sign": "they agree", "bonds_cut": {"Ru–Ru": 9}, "atoms_tried": 1, "largest_move_of_the_rest_Å": 0.05}]}, "the_modified_layer": {"about": "All in r²SCAN+rVV10, as means over each group. For the surface's own atoms, two numbers are the values before and after the modification. Bonds are judged by distance. A back bond joins two of the starting surface's atoms, other than H and terminal groups, and counts as broken once it's 25% longer or another atom has gone into it. ICOHP (more negative for a stronger covalent bond, and not a bond energy) and the bond order ICOBI come from our DFT code's own, still provisional projection, and compare only between bonds of the same elements. Bader's charges are left out where their basins are in doubt. Löwdin's depend on the projection, and show only trends.", "added_atoms": [{"atoms": "3 Cl, bonded to 3 Ru, in an fcc hollow", "height_over_those_Å": 1.89, "Bader_charge_e": -0.38, "Löwdin_charge_e": -0.14, "Cl–Ru": {"length_Å": 2.444, "ICOHP_eV": -1.89, "ICOBI": 0.26}}, {"atoms": "3 Cl, bonded to 3 Ru, in an hcp hollow", "height_over_those_Å": 1.84, "Bader_charge_e": -0.36, "Löwdin_charge_e": -0.09, "Cl–Ru": {"length_Å": 2.416, "ICOHP_eV": -2.02, "ICOBI": 0.28}}, {"atoms": "3 Cl, bonded to 1 Ru", "height_over_those_Å": 2.32, "Bader_charge_e": -0.46, "Löwdin_charge_e": -0.35, "Cl–Ru": {"length_Å": 2.321, "ICOHP_eV": -3.24, "ICOBI": 0.49}}], "lowest_and_highest_added_atom_over_the_starting_top_Å": [1.85, 2.36], "mean_distance_to_the_nearest_like_added_atom_Å": {"Cl": 3.13}, "the_surface's_atoms": [{"atoms": "3 Ru, bonded to 1 Cl of the added atoms", "rise_Å": 0.04, "Bader_charge_e": [-0.06, 0.23], "change_of_Löwdin_charge_e": 0.16, "back_bonds_an_atom": {"before": 9.0, "kept": 9.0}, "kept_back_bonds": {"to": "Ru", "length_Å": [2.656, 2.664], "ICOHP_eV": [-1.57, -1.49], "ICOBI": [0.358, 0.324]}}, {"atoms": "9 Ru, bonded to 2 Cl of the added atoms", "rise_Å": 0.01, "Bader_charge_e": [-0.06, 0.29], "change_of_Löwdin_charge_e": 0.19, "back_bonds_an_atom": {"before": 9.0, "kept": 9.0}, "kept_back_bonds": {"to": "Ru", "length_Å": [2.656, 2.657], "ICOHP_eV": [-1.57, -1.45], "ICOBI": [0.358, 0.317]}}], "broken_back_bonds_in_the_cell": 0}, "levels_eV": {"work_function_before_and_after": {"r²SCAN+rVV10": [5.08, 5.82], "RPBE": [4.8, 5.49], "rev-vdW-DF2": [5.23, 5.79]}, "its_change": {"r²SCAN+rVV10": 0.74, "RPBE": 0.69, "rev-vdW-DF2": 0.56}}, "other_structures": {"others_that_r²SCAN+rVV10_relaxed_to_within_0.01_to_0.2_eV_a_cell": 0, "some_with_other_sites_or_bonds (which needn't be the next lowest)": [{"r²SCAN+rVV10_energy_above_this_one_eV_a_cell": 1.79, "added_atoms": "6 Cl bonded to 2 Ru; 2 Cl bonded to 3 Ru; 1 Cl bonded to 1 Ru. Broken bonds of the surface's own: 8. New ones: 2."}]}, "structure": {"about": "Relaxed in r²SCAN+rVV10, in Cartesian Å, and without its 36 deepest atoms.", "cell": [[9.343, 0.0, 0.0], [-4.671, 8.091, 0.0], [0.0, 0.0, 28.0]], "added": ["Cl 3.11 5.39 12.80", "Cl 3.11 0.00 12.80", "Cl 7.79 2.70 12.80", "Cl -4.67 8.09 12.34", "Cl 0.00 5.39 12.34", "Cl 4.67 2.70 12.34", "Cl -3.11 5.39 12.30", "Cl 1.56 2.70 12.30", "Cl 6.23 0.00 12.30"], "others": ["Ru 3.11 5.39 10.48", "Ru -1.56 2.70 10.48", "Ru 3.11 0.00 10.48", "Ru 0.78 4.05 10.45", "Ru -1.55 5.39 10.45", "Ru 3.12 2.70 10.45", "Ru 5.45 1.35 10.45", "Ru 7.79 0.00 10.45", "Ru -3.89 6.75 10.45", "Ru 0.78 1.35 10.45", "Ru 0.78 6.74 10.45", "Ru 5.45 4.04 10.45", "Ru -0.78 4.05 8.41", "Ru 3.90 1.35 8.41", "Ru 3.90 6.75 8.41", "Ru -0.78 6.74 8.41", "Ru 1.55 0.00 8.41", "Ru 3.89 4.04 8.41", "Ru 1.55 5.39 8.41", "Ru -0.78 1.35 8.41", "Ru 6.22 2.70 8.41", "Ru 1.56 2.70 8.38", "Ru 6.23 0.00 8.38", "Ru -3.11 5.39 8.38"]}, "run_times": ["r²SCAN+rVV10 relaxation of the starting surface in our DFT code, with other functionals' single points (60 atoms): 1,466 s on 16 vCPUs (AMD EPYC).", "r²SCAN+rVV10 relaxations of a gas in our DFT code, with other functionals' single points, 8 runs (1 to 5 atoms): 29 to 3,829 s each on 8 vCPUs (AMD EPYC).", "relaxations with the treatment undone, on the learned potential PET-MAD-S (1.6): 13 s on 32 vCPUs (Intel Xeon 6975P-C).", "r²SCAN+rVV10 relaxations of the surfaces that products leave behind, in our DFT code, with other functionals' single points, 2 runs (59 to 64 atoms): 719 to 3,028 s each on 32 vCPUs (AMD EPYC).", "basin hopping on the learned potentials PET-MAD-XS and PET-MAD-S (1.6), 2 runs (69 atoms): 1,075 to 1,156 s each on 16 vCPUs (AMD EPYC).", "r²SCAN+rVV10 relaxations of a coverage's candidates in our DFT code, with other functionals' single points, 2 runs (69 atoms): 2,100 to 2,175 s each on 32 vCPUs (AMD EPYC, Intel Xeon).", "relaxations with a learned potential, and not DFT, 3 runs (69 atoms): 1 s each on one shared H100.", "a look for atoms to remove, on the learned potential PET-MAD-S (1.6): 22 s on 32 vCPUs (AMD EPYC 9755)."]}